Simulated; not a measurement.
{"formula": "RuO2", "space_group": "C2/m", "property": "magnetic ground state among collinear orders", "method": {"name": "r²SCAN", "program": "dft", "known_error": "On oxides and halides that come out as metals without a U in our tests, it told rightly whether a magnet has a net moment or is an antiferromagnet in 25 of 44, and gave moments to 32 of 38 that have no magnetic order. Its competing phases and elements may have used any of our builds. Put on one zero, their energies agreed within 0.13 meV per atom in nine of ten, but about one magnetic run in fifty ended in another state."}, "notes": ["The moments are spins alone, and a site's is that within a sphere whose radius is about 0.4 of its atom's shortest bond. That holds only a third to three quarters of a 4d or 5d ion's spin.", "A label such as Ru1 counts that element's sites, in the structure's order.", "Without a U, r²SCAN can turn an insulating oxide or halide with moments into a metal.", "r²SCAN can give a metal moments that are too large, or that the real one lacks, and can choose the wrong order."], "caution": "Some of these results are doubtful; see the notes after them.", "values": {"magnetic_order": "antiferromagnetic", "kind_of_order_is_decided_in_this_method": true, "net_moment_μB_per_formula_unit": 0.0, "site_moments_μB": {"Ru1": [0.7, -0.7], "Ru2": [0.84, -0.84], "O1": [0.04, -0.04], "O2": [0.06, -0.06], "O3": [0.04, -0.04]}, "list_of_orders": [{"order": "the ground state's order (spins opposed in all of the Ru2–Ru2 pairs at 3.06 Å, all of the Ru1–Ru2 pairs at 3.52 Å, none of the Ru2–Ru2 pairs at 4.38 Å and none of the Ru1–Ru2 pairs at 5.10 Å)", "energy_meV_per_magnetic_atom": -13.2}, {"order": "spins opposed in none of the Ru2–Ru2 pairs at 3.06 Å, all of the Ru1–Ru2 pairs at 3.52 Å, none of the Ru2–Ru2 pairs at 4.38 Å and all of the Ru1–Ru2 pairs at 5.10 Å", "energy_meV_per_magnetic_atom": 0}, {"order": "spins opposed in half of the Ru2–Ru2 pairs at 3.06 Å, half of the Ru1–Ru2 pairs at 3.52 Å, none of the Ru2–Ru2 pairs at 4.38 Å and none of the Ru1–Ru2 pairs at 5.10 Å", "energy_meV_per_magnetic_atom": 6.0}]}, "structure": {"cell": {"a": 13.995, "b": 3.114, "c": 4.617, "beta": 94.05}, "sites": [["Ru", "2a", 0, 0, 0], ["Ru", "4i", 0.3446, 0, 0.4633], ["O", "4i", 0.0956, 0, 0.3245], ["O", "4i", 0.2308, 0, 0.7011], ["O", "4i", 0.4365, 0, 0.1772]], "relaxed_in": "r²SCAN", "starting_structure": "a calculated one from the Open Quantum Materials Database"}, "ground_state": {"method": "r²SCAN", "program": "dft", "energy_above_hull_meV_per_atom": 80}, "notes_on_the_results": {"notes": ["By their coarse meshes of k-points, the list's energies can be several meV off.", "The crystal lies 80 meV per atom above another structure of this formula, a measured one (COD 9007541) in space group P4_2/mnm.", "Spins are opposed in half of the Ru2–Ru2 pairs at 3.11 Å and in none of the Ru1–Ru1 pairs at 3.11 Å. The spins form alternating (100) layers, 2.2 to 2.6 Å apart.", "This is the lowest state found from 13 collinear starts. The list's distances and energies, per Ru, are from rougher runs with fewer k-points, on the structure relaxed from parallel spins. With the two compared states relaxed and with the full k-points, this state lies 26 meV per Ru below the state that parallel spins led to. Some spins of a parallel start turned over by themselves, so there is no relaxed parallel state to compare with. The list leaves out further states, from +8.0 up.", "This order ends lower than in the list, after a relaxation that shifts atoms by up to 0.07 Å.", "The ground state leaves out spin–orbit coupling, which is strong on Ru, and can change or remove the moments, and with them the order and any gap."]}}